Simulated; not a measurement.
{"formula": "Li5AmO5", "space_group": "C2/m", "property": "magnetic ground state among collinear orders", "method": {"name": "r²SCAN", "program": "dft", "known_error": "On compounds of Ce, Yb and the actinides in our tests, it told rightly whether a magnet has a net moment or is an antiferromagnet in 29 of 41, and gave moments to 30 of 43 that have no magnetic order."}, "notes": ["The moments are spins alone, and a site's is that within a sphere whose radius is about 0.4 of its atom's shortest bond.", "A label such as O2 counts that element's sites, in the structure's order.", "The values with spin–orbit coupling rest on a further run, with no atom moved and the spins started along c. All the others leave it out.", "Nearly all the compounds of Am from which the hull is built are copies of like elements' compounds, so a missing competing phase is likelier than usual.", "A partly filled 5f shell has several states in r²SCAN, and a calculation can end in one that is up to 0.1 eV per atom above the lowest, with another gap and another ranking of the magnetic orders. In our tests against measurement, r²SCAN bound trivalent americium too weakly, by about 0.8 eV for each Am atom, and tetravalent by 0.4. So it can make americium divalent where it really isn't.", "The moments on americium are the spins alone, without the orbital moment, which opposes the spin and is usually as large or larger. The real moments on americium, and their order, may be quite different, or they may vanish.", "The fillings of the 5f orbitals in these states weren't compared, so some of the difference between them may not be a coupling of the spins.", "r²SCAN puts the filled 5f levels of americium too high and the empty ones too low, so the real gap may be much wider than r²SCAN's, as it was by 1.5 to 2 eV in our tests of three dioxides."], "caution": "Some of these results are doubtful; see the notes after them.", "values": {"magnetic_order": "antiferromagnetic", "kind_of_order_is_decided_in_this_method": true, "net_moment_μB_per_formula_unit": 0.0, "site_moments_μB": {"Am": [3.87, -3.87], "O2": [0.08, -0.08], "O3": [0.1, -0.1]}, "with_spin_orbit": {"sizes_of_spin_moments_μB": {"Am": 3.67}}, "without_it_on_the_same_k_points": {"sizes_of_spin_moments_μB": {"Am": 3.87}}, "list_of_orders": [{"order": "the ground state's order (spins opposed in all of the Am–Am pairs at 4.29 Å, half at 5.39 Å and none at 5.98 Å)", "energy_meV_per_magnetic_atom": -38}, {"order": "spins opposed in all of the Am–Am pairs at 4.29 Å, half at 5.39 Å and all at 5.98 Å", "energy_meV_per_magnetic_atom": -37}, {"order": "parallel spins", "energy_meV_per_magnetic_atom": 0}, {"order": "spins opposed in none of the Am–Am pairs at 4.29 Å, all at 5.39 Å and none at 5.98 Å", "energy_meV_per_magnetic_atom": 0.6}]}, "structure": {"cell": {"a": 9.91, "b": 4.271, "c": 5.983, "beta": 110.55}, "sites": [["Li", "2a", 0, 0, 0], ["Li", "4i", 0.2871, 0, 0.1593], ["Li", "4i", 0.3119, 0, 0.6385], ["Am", "2c", 0, 0, 0.5], ["O", "2d", 0, 0.5, 0.5], ["O", "4i", 0.1491, 0, 0.3193], ["O", "4i", 0.1689, 0, 0.8247]], "relaxed_in": "r²SCAN", "starting_structure": "a guess, made by putting other elements into another crystal's structure, with its cell estimated from like compounds, by learned potentials and a fit to DFT's volumes"}, "ground_state": {"method": "r²SCAN", "program": "dft", "energy_above_hull_meV_per_atom": 11}, "notes_on_the_results": {"notes": ["By their coarse meshes of k-points, the list's energies can be several meV off.", "Spins are opposed in all of the Am–Am pairs at 4.27 Å and in half at 5.40 Å. The spins form alternating (110) layers, 3.9 Å apart. The pairs that O bridges at over 140° are Am–O–Am at 4.27 Å (180°), all opposed.", "This is the lowest state found from six collinear starts. The list's distances and energies, per Am, are from rougher runs with fewer k-points, on the structure relaxed from parallel spins. With the two compared states relaxed and with the full k-points, this state lies 39 meV per Am below parallel spins. The list leaves out further states, from +0.6 up."]}}